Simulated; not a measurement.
{"formula": "AgCd2GaS4", "space_group": "Pmn2_1", "property": "point defect", "of": {"defect": "F on S's site", "site": ["S", "4b", 0.2324, 0.6749, 0.6125]}, "method": {"name": "HSE06 supercell at one k-point, with the atoms held where r²SCAN left them after a search in PBEsol, and corrected for its size", "program": "VASP 6.6.1, with our DFT code for the band gap and the permittivities, and pydefect 0.10.1 for the correction", "known_error": "Twenty donors' levels were 0.13 eV from measured ones on average, but the eight deeper than 0.1 eV were 0.3 off and the worst 1.2."}, "notes": ["Charges from +1 to −1 were calculated, in a supercell of 48 atoms whose images lie 9.6 Å apart. There, at one mean-value k-point, away from Γ, VASP relaxed twelve defect structures with PBEsol, and then, with r²SCAN, the best at each charge that the defect held. A relaxation stops, often at its first step in the second functional, once it is predicted to gain under 4 meV more in the first or 8 meV in the second, and that gain is counted. One that runs out of steps may have up to 50 meV left. The size correction (after Kumagai and Oba) uses a static permittivity of 8.8 to 9.2 by axis. Of three sites it is on the one that is lowest at a charge of +1, by 0.08 and 0.11 eV in PBEsol. Its other charges were started only there, and on another site its levels may differ.", "Only the nearest neighbours are listed, so longer bonds may be left out.", "The remaining notes are on the crystal's structure and ground state.", "r²SCAN puts Cu's and Ag's filled d levels too high, so such a compound's gap is typically 0.6 to 1.1 eV too narrow, and can close."], "caution": "Some of these results are doubtful; see the notes after them.", "structure": {"cell": {"a": 8.178, "b": 6.926, "c": 6.631}, "sites": [["Ag", "2a", 0, 0.1596, 0], ["Cd", "4b", 0.2472, 0.3239, 0.496], ["Ga", "2a", 0, 0.8228, 0.4998], ["S", "2a", 0, 0.1338, 0.6146], ["S", "2a", 0, 0.8201, 0.1557], ["S", "4b", 0.2324, 0.6749, 0.6125]], "relaxed_in": "r²SCAN", "starting_structure": "a measured one from the Crystallography Open Database"}, "values": {"host_band_gap_eV": 2.22, "stable_charges": [1, -1], "further_charges_may_be_stable": true, "transition_levels": [{"charges": "+1/-1", "above_valence_band_eV": 2.18, "below_conduction_band_eV": 0.05}]}, "ground_state": {"method": "r²SCAN", "program": "our DFT code", "energy_above_hull_meV_per_atom": 0, "magnetic_order": "none"}, "notes_on_the_results": {"notes": ["VASP then ran HSE06 on three of the defect's structures and on the perfect cell, with the atoms held. Those are the states that were stable in r²SCAN or might become so, and the hybrid hasn't tested any other charge. The valence-band top is the perfect cell's highest level, moved by r²SCAN's step from its k-point to the true top, and the gap of 2.2 eV is HSE06's by our DFT code.", "As the Fermi level rises through the gap, the defect's charge goes from +1 to −1. (+1/−1) lies 2.18 eV above the valence-band top and 0.05 eV below the conduction-band bottom. It takes more than one electron at once, but there the charge 0 lies 0.02 eV higher by a hydrogen-like estimate, so near that a negative U isn't shown.", "Counting from the valence-band top, the study from r²SCAN's energies, in the same gap, has (+1/−1) at 1.98 eV.", "At a charge of +1, it has 1 Ga at 1.88 Å and 1 Cd at 2.45 Å, where S had 1 Ga at 2.28 Å, 2 Cd at 2.55 Å and 1 Ag at 2.58 Å, and lies 0.7 Å off the site. At a charge of −1, it has 2 Cd at 2.18 to 2.33 Å and 1 Ag at 2.49 Å, where S had 1 Ga at 2.28 Å, 2 Cd at 2.55 Å and 1 Ag at 2.58 Å, and lies 1.4 Å off the site, and one Cd atom has moved 0.8 Å towards the defect's site.", "The level (+1/−1) lies so near the conduction-band bottom that the charge −1 may not be stable."]}, "run_times": {"this_property": ["Our DFT code, r²SCAN single point (16 atoms, 36 k-points): 11 s on 4 vCPUs (AMD EPYC).", "Our DFT code, HSE06 single point (16 atoms, 36 k-points): 1.9 min on 16 vCPUs (AMD EPYC).", "Our DFT code, r²SCAN single point with band energies (16 atoms, 54 k-points, bands at 4 k-points): 26 s on 4 vCPUs (AMD EPYC).", "Our DFT code, r²SCAN DFPT Γ-point phonons, permittivity and Born charges with their ground state (16 atoms, 48 k-points, 180-point k-mesh for the density and further k-points of its own for the field's response): 3.2 min on 16 vCPUs (AMD EPYC).", "pydefect, finite-size charge corrections, 17 runs: 2 to 6 s each on 4 vCPUs (AMD EPYC), summing to 43 s.", "Its runs, timed or not, include those on the perfect crystal, and the semilocal search for the defect's structures."]}}